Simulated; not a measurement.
{"molecule": "HtBu-amd", "what": "How N,N'-di-tert-butylacetamidine ionises, takes up an electron and breaks into ions, in the gas", "formula": "C10H22N2", "smiles": "CC(=NC(C)(C)C)NC(C)(C)C", "about": "Each species is calculated as one molecule in vacuum, in its lowest form found. Molecules are chosen to fill series, and some have never been made.", "method": {"program": "PySCF 2.15.1, with density fitting. Our own code converges most of its orbitals, by direct minimisation, moves the atoms, and does some of its sums in a faster order.", "structures": "Relaxed in ωB97X-D3(BJ) and def2-TZVP (def2-SVP on C and H past 12 atoms), with core potentials beyond Kr, and with diffuse s and p functions for an anion. Differences of its forces gave the harmonic vibrations. Hirshfeld's charges and spins rest on spherical, spin-restricted Hartree–Fock atoms in their ground configurations, with fractional fillings.", "search": "A neutral's shapes, conformers and spins were searched with the learned potential OrbMol-v2, and then with DFT. Each ion was relaxed in its likely spins, first in def2-SVP, from the neutral's structure, from forms that the potential proposed and, with up to 8 atoms, from stretched and bent ones. It's the lowest form that any start reached, even if its bonds changed. Other isomers weren't searched for, and may lie lower.", "energies": "Differences of single points on those structures, with all electrons and scalar relativity (X2C), in x2c-TZVPPall with diffuse s, p and d functions (on H, x2c-TZVPall with a diffuse s). Each electronic state is the lowest found in ωB97X-D3(BJ), and the other methods start from it. Open shells are unrestricted, and so is a singlet where that was found to lower it. The main method is ωB97M-V, whose VV10 term is added after convergence, and B2GP-PLYP is a double hybrid. Each species has the spin that is lowest in ωB97M-V, unless all three other functionals put another lower. PBE0, and r²SCAN more so, tend to spread a hole or an extra electron too widely, which makes such ions too stable. An anion counts only if it holds its electron, in ωB97M-V and at its own structure, since the energy of one that doesn't depends on the basis.", "shared_terms": "Every method's value includes the same spin–orbit shift, from two-component X2C with Boettger's screening, in a split-valence basis, with 30% exact and 70% non-collinear Slater exchange, whose spin part is scaled where a transition metal's spin would otherwise change. In tests that scaling itself lowered a state by up to 0.14 eV (2% of an ionisation energy), and which states had it isn't recorded. The shift can also miss much of a degenerate level's lowering, which matters most in small radicals of heavy metals. Adiabatic values and thresholds are for 0 K, with the same unscaled zero-point energies. Vertical ones have none. An affinity is positive where the anion lies below the neutral.", "neutrals_whose_search_was_refined_in_PBE0-D3(BJ)_in_dft": ["HtBu-amd", "tBu", "CH3", "tBu-amd"]}, "checks_against_measurements": ["On 58 measured vertical ionisation energies of main-group molecules (all closed-shell, and mostly halides, hydrides and organics), ωB97M-V is off by a mean of 0.14 eV (1.3%), which passes the limit of 3% that was set beforehand, as do its trends. Its mean signed error is -0.7%, and its largest is 0.64 eV. Its differences between related molecules are 8% off, and 123 of the 123 that are clearly not zero have the right sign. The other methods' mean errors are PBE0-D3(BJ) 2.6% on 58, r²SCAN-D4 3.9% on 58, B2GP-PLYP-D3(BJ) 1.5% on 58, CCSD(T) 0.8% on 57.", "On 34 measured adiabatic ionisation energies of main-group molecules (mostly small hydrides, halides and alkyls, and none of Ga, In, Sn or Zn), ωB97M-V is off by a mean of 0.16 eV (1.6%), which passes the limit of 3% that was set beforehand, as do its trends. Its mean signed error is -1.5%, and its largest is 0.49 eV. Its differences between related molecules are 6% off, and 62 of the 63 that are clearly not zero have the right sign. The other methods' mean errors are PBE0-D3(BJ) 2.0% on 52, r²SCAN-D4 2.6% on 52, B2GP-PLYP-D3(BJ) 1.4% on 52, CCSD(T) 0.7% on 52. Cases that ωB97M-V was probably fitted to don't count for it.", "On 16 measured thresholds of dissociative ionisation (of halomethanes, three hydrides and three carbonyls), ωB97M-V is off by a mean of 0.25 eV (2.1%), which passes the limit of 3% that was set beforehand, as do its trends. Its mean signed error is -2.1%, and its largest is 0.86 eV. Its differences between related molecules are 8% off, and 20 of the 21 that are clearly not zero have the right sign. The other methods' mean errors are PBE0-D3(BJ) 0.8% on 16, r²SCAN-D4 2.1% on 16, B2GP-PLYP-D3(BJ) 4.0% on 16, CCSD(T) 1.0% on 14.", "Vertical affinities and the other thresholds have no check of their own."], "check_of_the_search": "120 of these molecules, of up to 25 atoms, were drawn at random and calculated again from other starts, with twice the search. Of 63 main-group ones, 59 kept their ionisation energies and adiabatic affinity within 0.05 eV (about 0.5% of an ionisation energy), and in 1 a value changed by over 0.2 eV or only one search found the ion. Of 57 with a transition metal, 54 kept their ionisation energies and adiabatic affinity within 0.05 eV (about 0.5% of an ionisation energy), and in none a value changed by over 0.2 eV or only one search found the ion.", "check_in_a_second_code": "Psi4 1.11 repeated ωB97M-V's single points for 56 small molecules drawn at random, from its own first guess and with no search for the electronic state. Of 99 adiabatic ionisation energies and affinities, 88 agree within 0.02 eV (about 0.2% of an ionisation energy, or 1% of an affinity), and 9 differ by over 0.1 eV. In 8 of those Psi4's total energies are the higher, as they would be if it stopped in a higher state. The median difference is 0.3 meV. ", "ionisation": {"vertical_ionisation_energy": {"eV": {"ωB97M-V": 7.86, "PBE0-D3(BJ)": 7.67, "r²SCAN-D4": 7.57, "B2GP-PLYP-D3(BJ)": 7.91}, "agreement": "They agree on its sign, and span 0.34 eV (4% of ωB97M-V's).", "of_which_eV": {"spin–orbit": 0.0}}, "adiabatic_ionisation_energy": {"eV": {"ωB97M-V": 7.36, "PBE0-D3(BJ)": 7.18, "r²SCAN-D4": 7.09, "B2GP-PLYP-D3(BJ)": 7.36}, "agreement": "They agree on its sign, and span 0.27 eV (4% of ωB97M-V's).", "of_which_eV": {"zero-point": 0.01, "spin–orbit": 0.0}}, "the_ion's_relaxation_from_the_neutral's_structure_in_ωB97M-V_eV": -0.5, "the_orbital_that_is_emptied_in_ωB97M-V": {"percent_on": {"N 2p": 82, "C 2p": 14}, "rms_radius_Å": 1.8, "without_that_electron_it_is_a": "doublet"}}, "attachment": {"notes": ["At the neutral's structure, HtBu-amd⁻ isn't bound in these calculations, so no vertical affinity is given.", "No form of HtBu-amd⁻ was found that holds its electron and lies less than 1 eV above HtBu-amd, in ωB97X-D3(BJ) and without zero-point energy."]}, "breaking": {"a_threshold_is": "The least energy that an electron has to bring, for two parts at rest in their lowest forms. An ion can appear later than that, since no barrier or rate of breaking is calculated, and attachment happens only at the molecule's resonances, which aren't calculated either. A negative threshold means that the step gives out energy. To break a bond into neutrals or an ion pair, an electron usually has to excite the molecule first, which can take several eV more than the energy given. Only the breaks that are listed were calculated, and another, such as one within a ligand or the loss of H2 or HX, may need less.", "breaks": [{"parts": [{"species": "CH3C(NH)NC(CH3)3", "spins": {"CH3C(NH)NC(CH3)3": "doublet", "CH3C(NH)NC(CH3)3⁺": "singlet", "CH3C(NH)NC(CH3)3⁻": "singlet"}, "in_ωB97M-V_eV": {"adiabatic ionisation energy, to CH3C(NH)NC(CH3)3⁺ (rearranged)": 5.22, "adiabatic electron affinity": 2.06}, "notes": ["CH3C(NH)NC(CH3)3⁺ has 1 stretched or broken C–C bond (2.44 Å) and 1 new N–C contact at a bonding distance (1.47 Å).", "In the search's def2-SVP, the lowest form with the neutral's bonds is a triplet 3.4 eV higher, which may not be a minimum."]}, {"species": "tBu", "name": "tert-butyl radical", "spins": {"tBu": "doublet", "tBu⁺": "singlet", "tBu⁻": "singlet"}, "in_ωB97M-V_eV": {"adiabatic ionisation energy": 6.61, "adiabatic electron affinity": -0.14}}], "thresholds": [{"bond dissociation energy at 0 K": "HtBu-amd → CH3C(NH)NC(CH3)3 + tBu", "eV": {"ωB97M-V": 3.29, "PBE0-D3(BJ)": 3.1, "r²SCAN-D4": 2.87, "B2GP-PLYP-D3(BJ)": 3.33}, "agreement": "They agree on its sign, and span 0.46 eV (14% of ωB97M-V's).", "of_which_eV": {"zero-point": -0.27, "spin–orbit": 0.0}}, {"dissociative ionisation": "e⁻ + HtBu-amd → CH3C(NH)NC(CH3)3⁺ (rearranged) + tBu + 2 e⁻", "eV": {"ωB97M-V": 8.51, "PBE0-D3(BJ)": 8.39, "r²SCAN-D4": 8.25, "B2GP-PLYP-D3(BJ)": 8.46}, "of_which_eV": {"zero-point": -0.17, "spin–orbit": 0.0}}, {"dissociative ionisation": "e⁻ + HtBu-amd → CH3C(NH)NC(CH3)3 + tBu⁺ + 2 e⁻", "eV": {"ωB97M-V": 9.9, "PBE0-D3(BJ)": 9.85, "r²SCAN-D4": 9.65, "B2GP-PLYP-D3(BJ)": 10.04}, "of_which_eV": {"zero-point": -0.26, "spin–orbit": 0.0}}, {"dissociative attachment": "e⁻ + HtBu-amd → CH3C(NH)NC(CH3)3⁻ + tBu", "eV": {"ωB97M-V": 1.23, "PBE0-D3(BJ)": 1.14, "r²SCAN-D4": 0.91, "B2GP-PLYP-D3(BJ)": 1.17}, "agreement": "They agree on its sign, and span 0.32 eV (26% of ωB97M-V's).", "of_which_eV": {"zero-point": -0.28, "spin–orbit": 0.0}}, {"dissociative attachment": "e⁻ + HtBu-amd → CH3C(NH)NC(CH3)3 + tBu⁻", "eV": {"ωB97M-V": 3.43, "PBE0-D3(BJ)": 3.35, "r²SCAN-D4": 3.1, "B2GP-PLYP-D3(BJ)": 3.47}, "agreement": "They agree on its sign, and span 0.37 eV (11% of ωB97M-V's).", "of_which_eV": {"zero-point": -0.33, "spin–orbit": 0.0}}, {"ion pair": "e⁻ + HtBu-amd → CH3C(NH)NC(CH3)3⁻ + tBu⁺ + e⁻", "eV": {"ωB97M-V": 7.84, "PBE0-D3(BJ)": 7.89, "r²SCAN-D4": 7.68, "B2GP-PLYP-D3(BJ)": 7.88}, "agreement": "They agree on its sign, and span 0.21 eV (3% of ωB97M-V's).", "of_which_eV": {"zero-point": -0.27, "spin–orbit": 0.0}}]}, {"parts": [{"species": "(CH3)2CNC(CH3)NHC(CH3)3", "spins": {"(CH3)2CNC(CH3)NHC(CH3)3": "doublet"}, "notes": ["Its ions weren't calculated here."]}, {"species": "CH3", "name": "methyl radical", "spins": {"CH3": "doublet", "CH3⁺": "singlet", "CH3⁻": "singlet"}, "in_ωB97M-V_eV": {"adiabatic electron affinity": 0.05}}], "thresholds": [{"bond dissociation energy at 0 K": "HtBu-amd → (CH3)2CNC(CH3)NHC(CH3)3 + CH3", "eV": {"ωB97M-V": 3.16, "PBE0-D3(BJ)": 2.92, "r²SCAN-D4": 2.67, "B2GP-PLYP-D3(BJ)": 3.1}, "agreement": "They agree on its sign, and span 0.49 eV (16% of ωB97M-V's).", "of_which_eV": {"zero-point": -0.34, "spin–orbit": 0.0}}, {"dissociative ionisation": "e⁻ + HtBu-amd → (CH3)2CNC(CH3)NHC(CH3)3 + CH3⁺ + 2 e⁻", "eV": {"ωB97M-V": 12.89, "PBE0-D3(BJ)": 12.91, "r²SCAN-D4": 12.82, "B2GP-PLYP-D3(BJ)": 12.88}, "of_which_eV": {"zero-point": -0.3, "spin–orbit": 0.0}}, {"dissociative attachment": "e⁻ + HtBu-amd → (CH3)2CNC(CH3)NHC(CH3)3 + CH3⁻", "eV": {"ωB97M-V": 3.1, "PBE0-D3(BJ)": 3.0, "r²SCAN-D4": 2.8, "B2GP-PLYP-D3(BJ)": 3.15}, "agreement": "They agree on its sign, and span 0.35 eV (11% of ωB97M-V's).", "of_which_eV": {"zero-point": -0.37, "spin–orbit": 0.0}}]}, {"parts": [{"species": "tBu-amd", "name": "the neutral radical of the N,N'-di-tert-butylacetamidinato ligand", "spins": {"tBu-amd": "doublet", "tBu-amd⁺": "singlet", "tBu-amd⁻": "singlet"}, "in_ωB97M-V_eV": {"adiabatic ionisation energy, to tBu-amd⁺ (rearranged)": 5.15, "adiabatic electron affinity": 1.97}, "notes": ["tBu-amd⁺ has 1 stretched or broken C–C bond (2.43 Å) and 1 new N–C contact at a bonding distance (1.47 Å).", "In the search's def2-SVP, the lowest form with the neutral's bonds is a triplet 2.8 eV higher, which may not be a minimum."]}, {"species": "H", "name": "hydrogen atom", "spins": {"H": "doublet", "H⁺": "singlet", "H⁻": "singlet"}, "in_ωB97M-V_eV": {"adiabatic ionisation energy": 13.45, "adiabatic electron affinity": 0.76}}], "thresholds": [{"bond dissociation energy at 0 K": "HtBu-amd → tBu-amd + H", "eV": {"ωB97M-V": 4.18, "PBE0-D3(BJ)": 4.05, "r²SCAN-D4": 3.97, "B2GP-PLYP-D3(BJ)": 4.22}, "agreement": "They agree on its sign, and span 0.25 eV (6% of ωB97M-V's).", "of_which_eV": {"zero-point": -0.38, "spin–orbit": 0.0}}, {"dissociative ionisation": "e⁻ + HtBu-amd → tBu-amd⁺ (rearranged) + H + 2 e⁻", "eV": {"ωB97M-V": 9.33, "PBE0-D3(BJ)": 9.25, "r²SCAN-D4": 9.24, "B2GP-PLYP-D3(BJ)": 9.23}, "of_which_eV": {"zero-point": -0.3, "spin–orbit": 0.0}}, {"dissociative ionisation": "e⁻ + HtBu-amd → tBu-amd + H⁺ + 2 e⁻", "eV": {"ωB97M-V": 17.63, "PBE0-D3(BJ)": 17.69, "r²SCAN-D4": 17.57, "B2GP-PLYP-D3(BJ)": 17.79}, "of_which_eV": {"zero-point": -0.38, "spin–orbit": 0.0}}, {"dissociative attachment": "e⁻ + HtBu-amd → tBu-amd⁻ + H", "eV": {"ωB97M-V": 2.21, "PBE0-D3(BJ)": 2.19, "r²SCAN-D4": 2.09, "B2GP-PLYP-D3(BJ)": 2.14}, "agreement": "They agree on its sign, and span 0.12 eV (5% of ωB97M-V's).", "of_which_eV": {"zero-point": -0.41, "spin–orbit": 0.0}}, {"dissociative attachment": "e⁻ + HtBu-amd → tBu-amd + H⁻", "eV": {"ωB97M-V": 3.42, "PBE0-D3(BJ)": 3.47, "r²SCAN-D4": 3.29, "B2GP-PLYP-D3(BJ)": 3.71}, "agreement": "They agree on its sign, and span 0.42 eV (12% of ωB97M-V's).", "of_which_eV": {"zero-point": -0.38, "spin–orbit": 0.0}}, {"ion pair": "e⁻ + HtBu-amd → tBu-amd⁺ (rearranged) + H⁻ + e⁻", "eV": {"ωB97M-V": 8.57, "PBE0-D3(BJ)": 8.66, "r²SCAN-D4": 8.57, "B2GP-PLYP-D3(BJ)": 8.72}, "agreement": "They agree on its sign, and span 0.15 eV (2% of ωB97M-V's).", "of_which_eV": {"zero-point": -0.3, "spin–orbit": 0.0}}]}, {"parts": [{"species": "(CH3)3CNHC(CH2)NC(CH3)3", "spins": {"(CH3)3CNHC(CH2)NC(CH3)3": "doublet", "(CH3)3CNHC(CH2)NC(CH3)3⁺": "singlet", "(CH3)3CNHC(CH2)NC(CH3)3⁻": "singlet"}, "in_ωB97M-V_eV": {"adiabatic electron affinity": 1.42}, "notes": ["(CH3)3CNHC(CH2)NC(CH3)3⁺ has 1 new C–N contact at a bonding distance (1.47 Å).", "In the search's def2-SVP, the lowest form with the neutral's bonds is a triplet 1.8 eV higher, which may not be a minimum."]}, {"species": "H", "name": "hydrogen atom", "spins": {"H": "doublet", "H⁺": "singlet", "H⁻": "singlet"}, "in_ωB97M-V_eV": {"adiabatic ionisation energy": 13.45, "adiabatic electron affinity": 0.76}}], "thresholds": [{"bond dissociation energy at 0 K": "HtBu-amd → (CH3)3CNHC(CH2)NC(CH3)3 + H", "eV": {"ωB97M-V": 4.09, "PBE0-D3(BJ)": 3.94, "r²SCAN-D4": 3.85, "B2GP-PLYP-D3(BJ)": 4.05}, "agreement": "They agree on its sign, and span 0.24 eV (6% of ωB97M-V's).", "of_which_eV": {"zero-point": -0.38, "spin–orbit": 0.0}}, {"dissociative ionisation": "e⁻ + HtBu-amd → (CH3)3CNHC(CH2)NC(CH3)3⁺ (rearranged) + H + 2 e⁻", "of_which_eV": {"zero-point": -0.24, "spin–orbit": 0.0}}, {"dissociative ionisation": "e⁻ + HtBu-amd → (CH3)3CNHC(CH2)NC(CH3)3 + H⁺ + 2 e⁻", "eV": {"ωB97M-V": 17.55, "PBE0-D3(BJ)": 17.57, "r²SCAN-D4": 17.45, "B2GP-PLYP-D3(BJ)": 17.62}, "of_which_eV": {"zero-point": -0.38, "spin–orbit": 0.0}}, {"dissociative attachment": "e⁻ + HtBu-amd → (CH3)3CNHC(CH2)NC(CH3)3⁻ + H", "eV": {"ωB97M-V": 2.67, "PBE0-D3(BJ)": 2.67, "r²SCAN-D4": 2.59, "B2GP-PLYP-D3(BJ)": 2.66}, "agreement": "They agree on its sign, and span 0.08 eV (3% of ωB97M-V's).", "of_which_eV": {"zero-point": -0.39, "spin–orbit": 0.0}}, {"dissociative attachment": "e⁻ + HtBu-amd → (CH3)3CNHC(CH2)NC(CH3)3 + H⁻", "eV": {"ωB97M-V": 3.33, "PBE0-D3(BJ)": 3.35, "r²SCAN-D4": 3.17, "B2GP-PLYP-D3(BJ)": 3.54}, "agreement": "They agree on its sign, and span 0.37 eV (11% of ωB97M-V's).", "of_which_eV": {"zero-point": -0.38, "spin–orbit": 0.0}}, {"ion pair": "e⁻ + HtBu-amd → (CH3)3CNHC(CH2)NC(CH3)3⁺ (rearranged) + H⁻ + e⁻", "eV": {"ωB97M-V": 9.07, "PBE0-D3(BJ)": 9.06, "r²SCAN-D4": 9.06, "B2GP-PLYP-D3(BJ)": 9.28}, "agreement": "They agree on its sign, and span 0.22 eV (2% of ωB97M-V's).", "of_which_eV": {"zero-point": -0.24, "spin–orbit": 0.0}}]}, {"parts": [{"species": "(CH3)2CNHC(CH3)NC(CH3)3", "spins": {"(CH3)2CNHC(CH3)NC(CH3)3": "doublet"}, "notes": ["Its ions weren't calculated here."]}, {"species": "CH3", "name": "methyl radical", "spins": {"CH3": "doublet", "CH3⁺": "singlet", "CH3⁻": "singlet"}, "in_ωB97M-V_eV": {"adiabatic electron affinity": 0.05}}], "thresholds": [{"bond dissociation energy at 0 K": "HtBu-amd → (CH3)2CNHC(CH3)NC(CH3)3 + CH3", "eV": {"ωB97M-V": 3.53, "PBE0-D3(BJ)": 3.32, "r²SCAN-D4": 3.08, "B2GP-PLYP-D3(BJ)": 3.42}, "agreement": "They agree on its sign, and span 0.45 eV (13% of ωB97M-V's).", "of_which_eV": {"zero-point": -0.32, "spin–orbit": 0.0}}, {"dissociative ionisation": "e⁻ + HtBu-amd → (CH3)2CNHC(CH3)NC(CH3)3 + CH3⁺ + 2 e⁻", "eV": {"ωB97M-V": 13.27, "PBE0-D3(BJ)": 13.31, "r²SCAN-D4": 13.23, "B2GP-PLYP-D3(BJ)": 13.2}, "of_which_eV": {"zero-point": -0.28, "spin–orbit": 0.0}}, {"dissociative attachment": "e⁻ + HtBu-amd → (CH3)2CNHC(CH3)NC(CH3)3 + CH3⁻", "eV": {"ωB97M-V": 3.48, "PBE0-D3(BJ)": 3.4, "r²SCAN-D4": 3.21, "B2GP-PLYP-D3(BJ)": 3.47}, "agreement": "They agree on its sign, and span 0.27 eV (8% of ωB97M-V's).", "of_which_eV": {"zero-point": -0.35, "spin–orbit": 0.0}}]}], "notes": ["Some or all of the channels that give an ion of (CH3)2CNC(CH3)NHC(CH3)3 or (CH3)2CNHC(CH3)NC(CH3)3 are missing here, and they may need much less than those given."]}, "structures": [{"species": "HtBu-amd", "spin": "singlet", "in_ωB97X-D3(BJ)": {"parts": [{"part": "CH3", "count": 1, "distances_Å": {"C–H": [1.094, 1.1, 1.101]}, "Hirshfeld_charge_e": 0.05}, {"part": "C", "count": 1, "distances_Å": {"C–C": 1.523}, "Hirshfeld_charge_e": 0.11}, {"part": "N", "count": 1, "distances_Å": {"C–N": [1.274, 1.467]}, "Hirshfeld_charge_e": -0.22}, {"part": "C", "count": 2, "Hirshfeld_charge_e": 0.03}, {"part": "CH3", "count": 5, "distances_Å": {"C–C": 1.538, "C–H": [1.101, 1.101, 1.102]}, "Hirshfeld_charge_e": 0.0}, {"part": "NH", "count": 1, "distances_Å": {"C–N": [1.378, 1.47], "N–H": 1.004}, "Hirshfeld_charge_e": -0.02}, {"part": "CH3", "count": 1, "distances_Å": {"C–C": 1.533, "C–H": [1.1, 1.102, 1.103]}, "Hirshfeld_charge_e": 0.02}], "zero_point_energy_eV": 8.491, "atoms_Å": "C 0.000 0.000 0.000; C -0.502 -1.108 0.915; N 0.174 -1.964 1.574; C 1.637 -2.053 1.623; C 1.926 -3.376 2.354; C 2.299 -2.128 0.235; C 2.228 -0.905 2.458; N -1.879 -1.135 0.968; C -2.724 -2.139 1.633; C -4.171 -1.736 1.329; C -2.452 -3.541 1.068; C -2.494 -2.113 3.150; H 0.952 0.417 0.344; H -0.730 0.821 -0.053; H 0.146 -0.393 -1.018; H 1.513 -4.222 1.783; H 1.445 -3.372 3.344; H 3.009 -3.535 2.486; H 2.292 -1.168 -0.298; H 1.783 -2.875 -0.389; H 3.352 -2.438 0.335; H 2.081 0.077 1.983; H 3.312 -1.048 2.601; H 1.749 -0.877 3.449; H -2.358 -0.476 0.382; H -4.365 -1.745 0.243; H -4.871 -2.441 1.803; H -4.389 -0.727 1.718; H -1.410 -3.830 1.253; H -2.638 -3.560 -0.018; H -3.118 -4.278 1.546; H -1.453 -2.374 3.381; H -3.164 -2.834 3.646; H -2.704 -1.109 3.552"}}, {"species": "HtBu-amd⁺", "spin": "doublet", "⟨S²⟩_in_ωB97M-V": 0.76, "starts_relaxed": {"by the learned potential": 60, "by DFT": 3}, "in_ωB97X-D3(BJ)": {"parts": [{"part": "CH3", "count": 1, "distances_Å": {"C–H": [1.098, 1.098, 1.099]}, "Hirshfeld_charge_e": 0.18, "Hirshfeld_spin": 0.05}, {"part": "C", "count": 1, "distances_Å": {"C–C": 1.509}, "Hirshfeld_charge_e": 0.18, "Hirshfeld_spin": 0.05}, {"part": "N", "count": 1, "distances_Å": {"C–N": [1.325, 1.462]}, "Hirshfeld_charge_e": -0.03, "Hirshfeld_spin": 0.69}, {"part": "C", "count": 1, "Hirshfeld_charge_e": 0.05, "Hirshfeld_spin": 0.04}, {"part": "CH3", "count": 1, "distances_Å": {"C–C": 1.549, "C–H": [1.098, 1.099, 1.1]}, "Hirshfeld_charge_e": 0.1, "Hirshfeld_spin": 0.07}, {"part": "CH3", "count": 5, "distances_Å": {"C–C": 1.531, "C–H": [1.1, 1.1, 1.101]}, "Hirshfeld_charge_e": 0.07, "Hirshfeld_spin": 0.0}, {"part": "NH", "count": 1, "distances_Å": {"C–N": [1.311, 1.499], "N–H": 1.011}, "Hirshfeld_charge_e": 0.12, "Hirshfeld_spin": 0.03}, {"part": "C", "count": 1, "Hirshfeld_charge_e": 0.05, "Hirshfeld_spin": 0.0}], "zero_point_energy_eV": 8.504, "atoms_Å": "C 0.000 0.000 0.000; C -0.561 -0.967 1.014; N 0.222 -1.919 1.501; C 1.487 -1.845 2.229; C 2.594 -1.758 1.149; C 1.543 -0.647 3.181; C 1.636 -3.174 2.986; N -1.841 -0.914 1.292; C -2.641 -1.795 2.203; C -4.054 -1.207 2.191; C -2.638 -3.219 1.640; C -2.052 -1.743 3.614; H 0.695 0.693 0.496; H -0.807 0.577 -0.471; H 0.551 -0.548 -0.776; H 2.586 -0.793 0.625; H 2.498 -2.574 0.418; H 3.564 -1.859 1.658; H 0.751 -0.705 3.941; H 1.448 0.309 2.644; H 2.510 -0.639 3.704; H 0.858 -3.284 3.756; H 2.614 -3.198 3.486; H 1.571 -4.026 2.294; H -2.369 -0.219 0.781; H -4.480 -1.211 1.175; H -4.712 -1.814 2.829; H -4.063 -0.177 2.582; H -1.624 -3.644 1.605; H -3.066 -3.242 0.626; H -3.252 -3.864 2.286; H -1.055 -2.203 3.652; H -2.700 -2.310 4.298; H -1.987 -0.707 3.981"}}], "run_times": ["ωB97X-D3(BJ) relaxations of a neutral species, with its vibrations, and its single points in four functionals and with spin–orbit coupling, and its ions at that structure, its Hartree–Fock orbitals and its dipole in small fields, in PySCF, 3 runs (33 to 34 atoms): 1,824 to 3,592 s each on 16 vCPUs (AMD EPYC).", "search over the ions' shapes, conformers and spins, with the learned potential OrbMol-v2, 6 runs (4 to 34 atoms): 24 to 688 s each on 4 vCPUs (AMD EPYC).", "ωB97X-D3(BJ) relaxations of a cation, with its vibrations, and its single points in four functionals and with spin–orbit coupling, in PySCF, 3 runs (33 to 34 atoms): 1,796 to 2,500 s each on 16 vCPUs (AMD EPYC).", "ωB97X-D3(BJ) relaxations of an anion, in PySCF (34 atoms): 620 s on 16 vCPUs (AMD EPYC).", "search over shapes, conformers and spins, with the learned potential OrbMol-v2, 4 runs (21 to 33 atoms): 126 to 205 s each on 4 vCPUs (AMD EPYC).", "ωB97X-D3(BJ) relaxations of a neutral species, with its vibrations, and its single points in four functionals and with spin–orbit coupling, and its ions at that structure, its Hartree–Fock orbitals and its dipole in small fields, in PySCF (21 atoms): 1,568 s on 8 vCPUs (AMD EPYC).", "ωB97X-D3(BJ) relaxations of a cation, with its vibrations, and its single points in four functionals and with spin–orbit coupling, in PySCF (21 atoms): 756 s on 8 vCPUs (Intel Xeon).", "ωB97X-D3(BJ) relaxations of an anion, with its vibrations, and its single points in four functionals and with spin–orbit coupling, in PySCF (21 atoms): 1,022 s on 8 vCPUs (AMD EPYC).", "ωB97X-D3(BJ) relaxations of a neutral species, with its vibrations, and its single points in four functionals and with spin–orbit coupling, and its ions at that structure, its Hartree–Fock orbitals and its dipole in small fields, in PySCF, 3 runs (1 to 13 atoms): 6 to 315 s each on 4 vCPUs (AMD EPYC).", "ωB97X-D3(BJ) relaxations of a cation, with its vibrations, and its single points in four functionals and with spin–orbit coupling, in PySCF, 3 runs (1 to 13 atoms): 4 to 149 s each on 4 vCPUs (AMD EPYC).", "ωB97X-D3(BJ) relaxations of an anion, with its vibrations, and its single points in four functionals and with spin–orbit coupling, in PySCF, 3 runs (1 to 13 atoms): 4 to 297 s each on 4 vCPUs (AMD EPYC).", "ωB97X-D3(BJ) relaxations of a neutral species, with its vibrations, and its single points in four functionals and with spin–orbit coupling, in PySCF, 2 runs (30 atoms): 1,042 to 1,638 s each on 16 vCPUs (AMD EPYC).", "ωB97X-D3(BJ) relaxations of an anion, with its vibrations, and its single points in four functionals and with spin–orbit coupling, in PySCF, 2 runs (33 atoms): 1,695 to 2,570 s each on 16 vCPUs (AMD EPYC, Intel Xeon)."]}